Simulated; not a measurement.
{"reaction": "[Ga(H₂O)₆]³⁺ + C₅HF₆O₂⁻ ⇌ [Ga(C₅HF₆O₂)(H₂O)₄]²⁺ + 2 H₂O", "what": "Binding of C₅HF₆O₂⁻, to give Ga(III) with 1 × hexafluoroacetylacetonate, at a net charge of +2", "ligand": {"name": "hexafluoroacetylacetonate", "as_a_neutral_molecule": "C₅H₂F₆O₂", "SMILES_without_its_movable_protons,_and_with_its_donors_numbered": "FC(F)(F)C(=[O:1])[CH-:3]C(C(F)(F)F)=[O:2]"}, "about": "An equilibrium in water at 25 °C and infinite dilution, of the sort that decides what wet etches, cleans and polishes dissolve and keep in solution. A complex here has one central atom, and is given in its lowest form found, with whatever number of bound waters that has. Ions and ligands are crossed to fill series, so many of these species would really precipitate, polymerise or react further, or form too slowly to be seen, and none of that is considered.", "series": ["Binding of C₅HF₆O₂⁻, to give M(III) with 1 × hexafluoroacetylacetonate, at a net charge of +2", "Binding of L, with a charge of −1, to give Ga(III) with 1 × L, at a net charge of +2", "Binding of C₅HF₆O₂⁻, to give Ga(III) with n × hexafluoroacetylacetonate, at a net charge of +3 − n"], "method": {"solvent": "There are two models of the water, both inside a continuum. The fuller one gives each solute 12 explicit outer waters, beyond any that are bound to its centre. The other has no outer waters. The continuum has no hydrogen bonds, and hydrates small or highly charged ions too weakly, so without outer waters a reaction that neutralises charge is often too favourable by many powers of ten.", "structures": "The learned potential OrbMol-v2, with a cheap continuum and corrections from DFT, searched the number of bound waters, the donors, the protons' places, the shape and the conformation. The lowest forms were then relaxed in B3LYP-D4 by PySCF, in C-PCM water with SMD's radii, with def2-SVP on H to F, def2-TZVP on heavier atoms (less the main groups' f functions), and diffuse functions on N, chalcogens and halogens. They were ranked by their free energy in ωB97M-V, the main method, less 8 kJ/mol for each bound water, which is our estimate of its gain from outer waters. The lowest was given outer waters, as were any close second and any likely form with one or two more bound waters, which may last only among outer ones. The lowest of those was then taken, by that method and the potential's vibrations, or by DFT's own where those were in doubt. It's used in every method. The model with no outer waters uses the form from which that cluster was begun, which needn't be its own lowest. Except under its clusters, a species is described below as it is with no outer waters.", "outer_waters": "The learned potential searched about 250 arrangements of the outer waters on that form, and B3LYP-D4 relaxed the whole of the likeliest cluster in which the solute keeps its protons and ligands. Its vibrations are from one-sided differences of DFT's forces, less the potential's estimate of their anharmonic error. A solute X has the chemical potential of X(H₂O)₁₂, less that of (H₂O)₁₂ at a twelfth of the liquid's concentration. One minimum so stands for the liquid's many arrangements. Bound waters may come off as it relaxes, which leaves more than 12 outer ones, and those further ones are subtracted at water's own chemical potential. The solute's conformation isn't searched again among the waters, so it may keep an inner hydrogen bond that they would really open. A free ligand, or an ion with only water's ligands, usually has the mean of two or three independent searches. Any CCSD(T) value with outer waters is ωB97M-V's, plus what CCSD(T) changes in the reaction without them, in which each proton is for this counted as H₃O⁺ less H₂O. There is none if a species has another form among the waters.", "free_energies": "All methods share the terms for nuclear motion: a rigid rotor with B3LYP-D4's unscaled harmonic vibrations, from differences of its forces, with Grimme's free-rotor entropy for modes under about 100 cm⁻¹. Small imaginary wavenumbers, which waters' nearly free turns often give, count as real. The terms include the spin's multiplicity and the symmetry number, which for a complex and its clusters is that of its donors on the nearest ideal polyhedron, halved if it's chiral and its ligand isn't. A linear complex has the whole molecule's, if that is larger. Other forms, conformers and orbital degeneracy aren't counted. Solutes are at 1 mol/L, and water is the pure liquid.", "energies": "Final energies are single points by PySCF, in the def2-TZVPD basis with density fitting, in SMD's continuum of water at 25 °C, with SMD18's radii for Br and I and at least 2 Å for each metal. Elements past Kr have def2's scalar-relativistic core potentials, and there is no other relativity, no spin–orbit coupling and no counterpoise correction. The second continuum is C-PCM, with 1.2 times the van der Waals radii (1.32 Å for H, and at least 2.4 Å for metals) and no surface tensions. The values in a vacuum are on the same structures. There most ions with two or more negative charges don't bind their last electrons, which only the basis holds in.", "water": "With outer waters, a water molecule's chemical potential is the step from (H₂O)₁₂ to (H₂O)₁₃, by the means of about 16 searches of each. Without them, it's that of one molecule in the continuum, at 55.34 mol/L.", "properties": "Charges, spins and Wiberg's bond orders are of ωB97M-V's orbitals in SMD, in intrinsic atomic orbitals that are built on the free atoms' Hartree–Fock orbitals. The frontier levels are that calculation's too, where the lowest empty one is often a diffuse state, and the dipole is about the centre of mass.", "tests": "Of 464 species that were searched again with twice the starts, 13 came out over 14 kJ/mol lower with outer waters, which is 2.5 powers of ten in a constant, and 13 as much higher. The largest fall was 25 kJ/mol. Of 925 searches of outer waters on ions that had several, 1 ended over 25 kJ/mol above their middle one, or the lower of two. Such a stray is left out, but wouldn't be noticed in a complex with a ligand, which nearly always has only one. In 189 reactions with no outer waters, ωB97M-V/def2-QZVPPD was 2.9 kJ/mol from the main method on average (4.2% of their free energies' mean size). In 189 reactions with no outer waters, ωB97M-V by Psi4 was 0.9 kJ/mol from the main method on average (1.3% of their free energies' mean size).", "runs": "The runs below include those on rival forms, whose warnings needn't apply to the forms that are used."}, "results": [{"model": "with 12 outer waters", "equation": "[Ga(H₂O)₆]³⁺ + C₅HF₆O₂⁻ ⇌ [Ga(C₅HF₆O₂)(H₂O)₄]²⁺ + 2 H₂O", "known_error": "Against 553 binding constants that were measured, or follow from measured constants, ωB97M-V's values with 12 outer waters were 2.5 powers of ten off on average (50% of their mean size), with a mean error of +1.8. The other methods' average misses were: PBE0-D3(BJ) 3.3, r²SCAN-D4 2.9, CCSD(T) 2.5 (on 131). Between like-charged cases that differ only in the ion or the ligand, the 2741 changes were off by 67% of their measured mean size, and 92% of the 1754 of a power of ten or more had the right sign. Within one oxidation state, the 2708 changes were off by 67% of their measured mean size, and 92% of the 1736 of a power of ten or more had the right sign. The check of ωB97M-V, whose marks were 2 powers of ten, 50% and 85%, was missed. For the 172 with a ligand that we class, like this one, as binding by two donors, the mean error was +2.3, with a standard deviation of 1.8. For the 51 with this case's charges, the mean error was +0.3, with a standard deviation of 2.1. For the 7 with this ion, the mean error was +3.3, with a standard deviation of 3.2. Too few have this ligand to give an error for those.", "scatter": "Independent searches of one solute's outer waters scatter by about 6 kJ/mol, which here is a standard deviation of about 1.3 in the value.", "log₁₀ K of binding": {"ωB97M-V": 0.8, "PBE0-D3(BJ)": 2.9, "r²SCAN-D4": 1.5}, "agreement": "The 3 methods agree in sign, and span 2.1. They share the structures and the model of the water, whose errors aren't in that spread."}, {"model": "with no outer waters", "equation": "[Ga(H₂O)₆]³⁺ + C₅HF₆O₂⁻ ⇌ [Ga(C₅HF₆O₂)(H₂O)₄]²⁺ + 2 H₂O", "known_error": "Against 553 binding constants that were measured, or follow from measured constants, ωB97M-V's values with no outer waters were 9.3 powers of ten off on average (185% of their mean size), with a mean error of +9.3. The other methods' average misses were: PBE0-D3(BJ) 10.0, r²SCAN-D4 10.1, LC-ωPBE-D3(BJ) 10.4, CCSD(T) 9.1 (on 188). Between like-charged cases that differ only in the ion or the ligand, the 2741 changes were off by 121% of their measured mean size, and 93% of the 1754 of a power of ten or more had the right sign. Within one oxidation state, the 2708 changes were off by 120% of their measured mean size, and 93% of the 1736 of a power of ten or more had the right sign. The check of ωB97M-V, whose marks were 2 powers of ten, 50% and 85%, was missed. For the 172 with a ligand that we class, like this one, as binding by two donors, the mean error was +9.8, with a standard deviation of 4.6. For the 51 with this case's charges, the mean error was +10.5, with a standard deviation of 5.4. For the 7 with this ion, the mean error was +16.2, with a standard deviation of 8.6. Too few have this ligand to give an error for those.", "log₁₀ K of binding": {"ωB97M-V": 9.8, "PBE0-D3(BJ)": 9.9, "r²SCAN-D4": 9.5, "LC-ωPBE-D3(BJ)": 10.3}, "agreement": "The 4 methods agree in sign, and span 0.8, or 8% of ωB97M-V's value. They share the structures and the model of the water, whose errors aren't in that spread.", "in_another_continuum": {"ωB97M-V in C-PCM": 15.3}}], "free_energy's_parts_kJ_per_mol": {"ωB97M-V energy in a vacuum": -1197.6, "ωB97M-V SMD solvation": 1153.1, "B3LYP-D4 nuclear motion, with spin and symmetry": -11.5, "total with no outer waters": -56.0, "ωB97M-V change to the model with outer waters": 51.5, "total with 12 outer waters": -4.5}, "species": [{"species": "[Ga(H₂O)₆]³⁺", "spin": "singlet", "coordination_number": 6, "shape": "octahedral", "bonds_to_the_centre": [{"donor": "H₂O", "B3LYP-D4_lengths_Å": [1.991, 1.992, 1.993, 1.997, 1.997, 1.997], "ωB97M-V_bond_orders": [0.4, 0.4, 0.4, 0.41, 0.41, 0.41]}], "ωB97M-V_charges_e": {"Ga": 1.45, "H₂O, on average": 0.26}, "most_positive_proton": {"on": "O", "ωB97M-V_charge_e": 0.459, "B3LYP-D4_bond_length_Å": 0.974}, "ωB97M-V_levels_eV": {"highest filled": -13.334, "lowest empty": 0.024}, "ωB97M-V_dipole_D": 5.44, "ωB97M-V_SMD_solvation_energy_kJ_per_mol": -2002.0, "B3LYP-D4_zero_point_energy_kJ_per_mol": 399.4, "symmetry_number": 24, "searched": {"relaxations by the learned potential": 264, "constitutions ranked by DFT": 7, "forms that DFT began to relax": 4}, "its_clusters_with_outer_waters": [{"hydrogen_bonds_given_to_the_outer_waters": 12, "hydrogen_bonds_taken_from_them": 1, "ωB97M-V_charge_on_them_e": 1.03, "B3LYP-D4_bonds_to_the_centre_Å": {"H₂O": [1.981, 1.985, 1.989, 1.994, 2.031, 2.034]}, "ωB97M-V_chemical_potential_less_that_with_no_outer_waters_kJ_per_mol": -91.6}, {"hydrogen_bonds_given_to_the_outer_waters": 12, "hydrogen_bonds_taken_from_them": 2, "ωB97M-V_charge_on_them_e": 1.04, "B3LYP-D4_bonds_to_the_centre_Å": {"H₂O": [1.981, 1.982, 1.991, 1.997, 2.013, 2.026]}, "ωB97M-V_chemical_potential_less_that_with_no_outer_waters_kJ_per_mol": -92.7}, {"hydrogen_bonds_given_to_the_outer_waters": 12, "hydrogen_bonds_taken_from_them": 1, "ωB97M-V_charge_on_them_e": 1.04, "B3LYP-D4_bonds_to_the_centre_Å": {"H₂O": [1.988, 1.988, 1.991, 1.993, 2.008, 2.031]}, "ωB97M-V_chemical_potential_less_that_with_no_outer_waters_kJ_per_mol": -103.5}]}, {"species": "C₅HF₆O₂⁻", "spin": "singlet", "ωB97M-V_most_negative_donor's_charge_e": -0.64, "ωB97M-V_levels_eV": {"highest filled": -8.718, "lowest empty": 0.54}, "ωB97M-V_dipole_D": 7.58, "ωB97M-V_SMD_solvation_energy_kJ_per_mol": -195.6, "B3LYP-D4_zero_point_energy_kJ_per_mol": 166.1, "symmetry_number": 1, "searched": {"relaxations by the learned potential": 176, "constitutions ranked by DFT": 1, "forms that DFT began to relax": 5}, "its_clusters_with_outer_waters": [{"hydrogen_bonds_given_to_the_outer_waters": 0, "hydrogen_bonds_taken_from_them": 4, "ωB97M-V_charge_on_them_e": -0.23, "ωB97M-V_chemical_potential_less_that_with_no_outer_waters_kJ_per_mol": 13.3}, {"hydrogen_bonds_given_to_the_outer_waters": 0, "hydrogen_bonds_taken_from_them": 4, "ωB97M-V_charge_on_them_e": -0.21, "ωB97M-V_chemical_potential_less_that_with_no_outer_waters_kJ_per_mol": 20.0}, {"hydrogen_bonds_given_to_the_outer_waters": 0, "hydrogen_bonds_taken_from_them": 4, "ωB97M-V_charge_on_them_e": -0.23, "ωB97M-V_chemical_potential_less_that_with_no_outer_waters_kJ_per_mol": 8.4}]}, {"species": "[Ga(C₅HF₆O₂)(H₂O)₄]²⁺", "spin": "singlet", "coordination_number": 6, "shape": "octahedral", "opposite_each_other": ["H₂O and H₂O", "H₂O and carbonyl O of C₅HF₆O₂", "H₂O and carbonyl O of C₅HF₆O₂"], "bonds_to_the_centre": [{"donor": "carbonyl O of C₅HF₆O₂", "B3LYP-D4_lengths_Å": [1.961, 1.966], "ωB97M-V_bond_orders": [0.44, 0.43]}, {"donor": "H₂O", "B3LYP-D4_lengths_Å": [1.991, 2.0, 2.009, 2.011], "ωB97M-V_bond_orders": [0.4, 0.4, 0.39, 0.39]}], "ωB97M-V_charges_e": {"Ga": 1.4, "C₅HF₆O₂": -0.4, "H₂O, on average": 0.25}, "most_positive_proton": {"on": "O", "ωB97M-V_charge_e": 0.46, "B3LYP-D4_bond_length_Å": 0.975}, "ωB97M-V_levels_eV": {"highest filled": -10.233, "lowest empty": -0.945}, "ωB97M-V_dipole_D": 27.1, "ωB97M-V_SMD_solvation_energy_kJ_per_mol": -982.8, "B3LYP-D4_zero_point_energy_kJ_per_mol": 441.2, "symmetry_number": 2, "searched": {"relaxations by the learned potential": 220, "constitutions ranked by DFT": 11, "forms that DFT began to relax": 8}, "B3LYP-D4_harmonic_wavenumbers_cm⁻¹": "18 27 37 54 92 99 104 107 111 124 141 143 153 157 183 193 201 213 223 233 255 256 289 324 348 365 387 398 415 420 465 477 493 504 508 512 526 527 601 606 676 743 746 748 752 772 779 780 827 845 972 1109 1112 1115 1155 1176 1186 1253 1377 1467 1590 1595 1595 1595 1601 1678 3268 3708 3709 3711 3715 3777 3781 3783 3783", "B3LYP-D4_atoms_Å": "Ga 0.000 0.000 0.000; F -1.424 -4.418 0.124; C -2.185 -3.567 0.834; F -3.459 -3.956 0.717; F -1.830 -3.679 2.123; C -1.950 -2.123 0.342; O -0.764 -1.730 0.538; C -2.997 -1.414 -0.252; C -2.809 -0.111 -0.711; C -3.989 0.652 -1.350; F -4.227 1.786 -0.670; F -5.119 -0.062 -1.374; F -3.684 0.990 -2.614; O -1.747 0.579 -0.676; H -3.972 -1.883 -0.354; O 1.755 -0.662 0.666; O 0.440 -0.753 -1.812; O 0.798 1.744 -0.568; O -0.431 0.792 1.796; H 1.742 -1.338 1.368; H 2.403 0.014 0.936; H 0.003 -0.327 -2.572; H 1.383 -0.839 -2.040; H 1.083 2.358 0.132; H 1.512 1.715 -1.230; H -1.153 1.446 1.813; H 0.305 1.170 2.311", "its_clusters_with_outer_waters": [{"hydrogen_bonds_given_to_the_outer_waters": 8, "hydrogen_bonds_taken_from_them": 0, "ωB97M-V_charge_on_them_e": 0.69, "B3LYP-D4_bonds_to_the_centre_Å": {"carbonyl O of C₅HF₆O₂": [1.995, 1.995], "H₂O": [1.988, 1.993, 2.0, 2.004]}, "ωB97M-V_chemical_potential_less_that_with_no_outer_waters_kJ_per_mol": -48.5}], "the_first_cluster's_B3LYP-D4_atoms_Å": "Ga 0.000 0.000 0.000; F -2.222 -4.016 -0.690; C -3.022 -3.043 -0.221; F -4.216 -3.171 -0.810; F -3.186 -3.253 1.097; C -2.370 -1.663 -0.458; O -1.228 -1.571 0.070; C -3.060 -0.693 -1.189; C -2.509 0.573 -1.404; C -3.301 1.619 -2.218; F -3.561 2.698 -1.459; F -4.466 1.152 -2.681; F -2.570 2.028 -3.269; O -1.395 1.011 -1.006; H -4.042 -0.924 -1.592; O 1.346 -1.084 0.982; O 0.688 -0.648 -1.755; O 1.116 1.658 -0.085; O -0.791 0.667 1.717; H 1.424 -0.811 1.932; H 2.264 -1.000 0.600; H 1.217 0.070 -2.210; H 1.292 -1.446 -1.715; H 1.849 1.666 0.587; H 1.555 1.747 -0.984; H -1.004 1.646 1.637; H -0.152 0.590 2.469; O 3.822 -0.815 0.019; H 4.574 -1.193 0.546; H 4.202 -0.302 -0.739; O 4.695 0.634 -2.101; H 5.056 0.087 -2.853; H 5.358 1.318 -1.924; O -1.172 3.240 1.282; H -1.001 3.829 2.035; H -0.395 3.339 0.705; O 5.045 0.159 3.579; H 4.555 -0.192 4.339; H 4.381 0.657 3.063; O 3.244 1.445 1.611; H 3.571 0.702 1.050; H 3.845 2.189 1.448; O 5.694 -1.771 1.715; H 6.625 -1.666 1.467; H 5.541 -1.112 2.437; O 3.523 -2.743 -4.234; H 3.129 -2.718 -3.330; H 2.806 -2.474 -4.828; O 5.515 -0.883 -4.160; H 6.340 -1.365 -3.995; H 4.814 -1.582 -4.224; O 2.135 1.439 -2.492; H 1.982 2.048 -3.255; H 3.100 1.224 -2.449; O 2.493 -2.594 -1.673; H 2.250 -3.430 -1.246; H 3.094 -2.133 -1.042; O 1.347 0.255 3.313; H 1.517 0.023 4.238; H 2.075 0.841 3.022; O 1.557 3.109 -4.570; H 1.695 4.046 -4.358; H 2.086 2.960 -5.370"}], "run_times": ["a search by a learned potential (OrbMol-v2, with a cheap continuum), with single points by B3LYP-D4 in C-PCM water in PySCF, 3 runs (3 to 22 atoms): 18 to 231 s each on 8 vCPUs (AMD EPYC).", "relaxation of the likeliest forms by B3LYP-D4 in C-PCM water, in PySCF, 2 runs (14 to 19 atoms): 287 to 308 s each on 8 vCPUs (AMD EPYC).", "a search by a learned potential (OrbMol-v2, with a cheap continuum), with single points and forces by B3LYP-D4 in C-PCM water in PySCF (22 atoms): 124 s on 8 vCPUs (Intel Xeon).", "relaxation of the likeliest forms by B3LYP-D4 in C-PCM water, in PySCF (3 atoms): 17 s on 4 vCPUs (AMD EPYC).", "vibrations by B3LYP-D4 in C-PCM water, in PySCF (3 atoms): 5 s on 4 vCPUs (AMD EPYC).", "def2-TZVPD single points in PySCF, in four functionals in SMD water, and in ωB97M-V also in C-PCM and a vacuum, 6 runs (3 to 19 atoms): 11 to 388 s each on 4 vCPUs (AMD EPYC, Intel Xeon).", "vibrations by B3LYP-D4 in C-PCM water, in PySCF, 3 runs (14 to 27 atoms): 216 to 1,665 s each on 16 vCPUs (AMD EPYC, Intel Xeon).", "a search of outer waters by a learned potential (OrbMol-v2, with a cheap continuum), 8 runs (50 to 63 atoms): 500 to 1,679 s each on 32 vCPUs (AMD EPYC, Intel Xeon).", "relaxation with outer waters by B3LYP-D4 in C-PCM water, in PySCF, 7 runs (50 to 55 atoms): 715 to 1,689 s each on 16 vCPUs (AMD EPYC, Intel Xeon).", "vibrations with outer waters by B3LYP-D4 in C-PCM water, in PySCF, 16 runs (50 to 63 atoms): 1,509 to 3,913 s each on 32 vCPUs (AMD EPYC, Intel Xeon).", "def2-TZVPD single points in PySCF, in three functionals in SMD water, 3 runs (55 atoms): 912 to 1,044 s each on 16 vCPUs (AMD EPYC).", "def2-TZVPD single points in PySCF, in three functionals in SMD water, 3 runs (50 atoms): 934 to 1,006 s each on 32 vCPUs (AMD EPYC, Intel Xeon).", "a search by a learned potential (OrbMol-v2, with a cheap continuum), with single points and forces by B3LYP-D4 in C-PCM water in PySCF (30 atoms): 850 s on 16 vCPUs (AMD EPYC).", "relaxation of the likeliest forms by B3LYP-D4 in C-PCM water, in PySCF (30 atoms): 1,730 s on 16 vCPUs (AMD EPYC).", "def2-TZVPD single points in PySCF, in four functionals in SMD water, and in ωB97M-V also in C-PCM and a vacuum, 4 runs (27 to 30 atoms): 1,202 to 1,583 s each on 8 vCPUs (AMD EPYC).", "relaxation with outer waters by B3LYP-D4 in C-PCM water, in PySCF (63 atoms): 2,684 s on 32 vCPUs (AMD EPYC).", "def2-TZVPD single points in PySCF, in three functionals in SMD water (63 atoms): 1,631 s on 60 vCPUs (Intel Xeon)."]}